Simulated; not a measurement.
{"formula": "Hf3Zn7Al2", "space_group": "R-3m", "property": "relaxed structure and formation energy", "method": {"name": "r²SCAN", "program": "dft", "known_error": "On alloys and other crystals with few anions or none in our tests, it missed measured formation enthalpies by 0.05 eV per atom and volumes by 1.5% on average. Its competing phases and elements may have used any of our builds. Put on one zero, their energies agreed within 0.13 meV per atom in nine of ten, but about one magnetic run in fifty ended in another state."}, "notes": ["A learned potential took the relaxation's first steps, and DFT finished it. No distortion of lower symmetry was looked for, except any that an order of spins or orbitals brings, so the crystal may be unstable against one.", "The values with spin–orbit coupling rest on a further run, with no atom moved and the spins started along c. All the others leave it out.", "The hull is built from a list of measured and predicted phases of these elements, in the same method. Most of those were relaxed by a learned potential and then loosely by DFT, which in a few left the potential's cell as it was.", "In our tests the cohesive energies of 22 transition metals missed by 0.4 eV per atom on average, and a compound carries its elements' errors in proportion.", "The states at the Fermi level are averaged over about 0.1 eV.", "A label such as Hf1 counts that element's sites, in the structure's order.", "The formation energy is relative to hcp Hf, hcp Zn and fcc Al.", "Our list of phases has no other structure of this formula, so none was compared."], "caution": "Some of these results are doubtful; see the notes after them.", "structure": {"cell": {"a": 5.167, "c": 24.597}, "sites": [["Hf", "3a", 0, 0, 0], ["Hf", "6c", 0, 0, 0.1417], ["Zn", "3b", 0, 0, 0.5], ["Zn", "18h", 0.163, 0.837, 0.248], ["Al", "6c", 0, 0, 0.3347]], "relaxed_in": "r²SCAN", "before_relaxation": {"source": "a calculated one from the Alexandria database", "space_group": "R-3m", "cell": {"a": 5.227, "c": 24.759}, "sites": [["Hf", "3a", 0, 0, 0], ["Hf", "6c", 0, 0, 0.1419], ["Zn", "3b", 0, 0, 0.5], ["Zn", "18h", 0.1627, 0.8373, 0.2479], ["Al", "6c", 0, 0, 0.3349]]}}, "values": {"formation_energy_eV_per_atom": -0.249, "energy_above_hull_meV_per_atom": 71, "cohesive_energy_eV_per_atom": 3.3, "band_gap_eV": 0.0, "states_at_fermi_level_per_eV_per_atom": 0.35, "unenhanced_sommerfeld_coefficient_mJ_per_K2_per_mol_of_atoms": 0.83, "density_g_per_cm3": 9.17, "volume_Å3_per_atom": 15.8, "magnetic_order": "ferrimagnetic", "kind_of_order_is_decided_in_this_method": false, "net_moment_μB_per_formula_unit": 0.14, "formation_energy_with_spin_orbit_eV_per_atom": -0.248, "band_gap_with_spin_orbit_eV": 0.0, "states_at_fermi_level_with_spin_orbit_per_eV_per_atom": 0.36, "dimensions_of_bonding": 3, "is_polar": false, "nearest_neighbours_Å": {"Zn–Zn": 2.52, "Zn–Al": 2.57, "Hf–Zn": 2.93, "Hf–Al": 2.98}, "neighbours": {"Hf1": "6 Al at 2.98 Å, 12 Zn at 3.33 Å and 2 Hf at 3.49 Å", "Hf2": "12 Zn (6 at 2.93, 3 at 2.99 and 3 at 3.05 Å) and 4 Hf (3 at 3.23 and 1 at 3.49 Å)", "Zn1": "6 Zn at 2.52 Å and 6 Hf at 3.05 Å [icosahedron]", "Zn2": "5 Zn (1 at 2.52, 2 at 2.53 and 2 at 2.64 Å), 2 Al at 2.57 and 2.58 Å and 5 Hf (2 at 2.93, 1 at 2.99 and 2 at 3.33 Å) [icosahedron]", "Al": "6 Zn (3 at 2.57 and 3 at 2.58 Å), 3 Hf at 2.98 Å and 3 Al at 2.98 Å"}, "lowest_mixture_of_other_formulas": [{"formula": "HfZn2Al", "space_group": "P4/mmm", "share_of_atoms": 0.667, "formation_energy_eV_per_atom": -0.358, "structure_is_by_analogy": true}, {"formula": "Hf6Zn23", "space_group": "Fm-3m", "share_of_atoms": 0.22, "formation_energy_eV_per_atom": -0.219, "structure_is_from": "Alexandria"}, {"formula": "HfZn2", "space_group": "Fd-3m", "share_of_atoms": 0.114, "formation_energy_eV_per_atom": -0.288, "structure_is_from": "the Materials Project"}], "energy_above_that_mixture_meV_per_atom": 71}, "notes_on_the_results": {"notes": ["The magnetic order is undecided, since the lowest states are too close to rank with confidence. DFT often gives a metal weak moments that the real one lacks, so this one's may not be real."]}, "run_times": {"relaxation_and_ground_state": ["The learned potential PET-MAD, first guess at the structure, which DFT may not use (12 atoms): 11 s on 4 vCPUs (AMD EPYC).", "r²SCAN single point, 5 runs (12 atoms): from 10 s (196 k-points, light settings) to 43 s (196 k-points, spin-polarised, light settings) on 4 vCPUs (Intel Xeon), summing to 2.2 min.", "r²SCAN single point, 5 runs (spin-polarised): from 11 s (24 atoms, 100 k-points, light settings) to 83 s (24 atoms, 98 k-points, light settings) on 16 vCPUs, summing to 3.0 min.", "r²SCAN relaxation, 3 runs (12 atoms): from 20 s (500 k-points, 4 steps) to 47 s (500 k-points, spin-polarised, 4 steps) on 16 vCPUs (Intel Xeon), summing to 96 s.", "r²SCAN single point with band energies (12 atoms, 500 k-points, bands at 150 k-points, spin-polarised): 33 s on 16 vCPUs (Intel Xeon).", "r²SCAN single point with density of states (12 atoms, 108 k-points, 864-point k-mesh for the density of states, spin-polarised): 45 s on 16 vCPUs (Intel Xeon).", "r²SCAN+SOC single point with density of states (12 atoms, 108 k-points, 864-point k-mesh for the density of states): 70 s on 16 vCPUs (Intel Xeon).", "Together these used 2.0 vCPU-hours."]}}